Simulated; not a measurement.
{"material": "amorphous C₅₄H₄₆ at 1.783 g/cm³", "family": "covalent amorphous films", "design": {"base": "C", "second": "H", "second_percent": 46, "third": null, "third_percent": 0, "fourth": null, "fourth_percent": 0, "packing": 76}, "nominal_atomic_percent": {"C": 54.0, "H": 46.0}, "method": "One cell of this glass, which learned potentials quenched from the melt and DFT then relaxed. One cell's values scatter about the glass's. Springs hindered gas molecules from forming while it was hot, and where there is Si they also hinder any O from bonding to C or H. The density is an input. So fast a quench leaves far more dangling bonds than a real film has, and the composition may really crystallise or unmix. VASP then calculated the cells in r²SCAN+rVV10 at one k-point, without spin. A cell counts as relaxed if no force is over 0.15 eV/Å. A learned potential proposes how the ions follow a strain or a field, and directions in which it slides are pinned. That can leave one cell's modulus a fifth too high. The moduli are Voigt's averages, an upper bound. Neighbours are counted within 0.4 Å of the sum of their covalent radii but not across four-membered rings, and their means are over the atoms other than hydrogen. The mean bond length averages each kind of bond's median, and leaves out bonds to hydrogen. The formation energy is from the elements' crystals and molecules, whose runs had their own cutoff and k-meshes, with no correction. The electrons' responses are plain r²SCAN's. The spectrum is of independent electrons on a finer mesh, with the empty bands raised by HSE06's shift. The index is at 633 nm, from ε∞ in a finite field, with that spectrum's dispersion. A defect's absorption can pull a cell's index below √ε∞.", "check_against_measurements": {"summary": "Against measurements on deposited films, at their measured densities, this method's mean error, and its root-mean-square error in a change, were: Young's modulus 15% high and 31% (9 cases, and 4 with no value); index 31% high and 76% (10 cases, and 7 with no value); dielectric constant κ 4% low and 23% (13 cases, and 1 with no value). Over amorphous materials of all sorts, they were 1% high and 2% for 50 bond lengths, and 1% high and 13% for 53 coordination numbers. The index did no better than predicting no change. No formation energy or thermal conductivity was compared.", "properties": {"Young's modulus": {"bar": "missed, with an error in a change of 31%, against a bar of 22% and 143% for predicting no change", "least_change_taken_as_resolved": "37%"}, "dielectric constant κ": {"bar": "missed, with an error in a change of 23%, against a bar of 15% and 40% for predicting no change", "least_change_taken_as_resolved": "27%"}, "mean bond length": {"bar": "missed, with an error in a change of 2.7% among films, against a bar of 2% and 22% for predicting no change", "least_change_taken_as_resolved": "4%"}, "mean coordination number": {"bar": "missed, with an error in a change of 13% (15% among films), against a bar of 10% and 69% for predicting no change", "least_change_taken_as_resolved": "17%"}}, "failed": {"refractive index": "an error in a change of 76%, against a bar of 3.5% and 18% for predicting no change"}}, "atoms_in_the_cell": {"C": 80, "H": 68}, "density_g_per_cm3": 1.783, "youngs_modulus_gpa": 102.146, "mean_coordination": 3.45, "mean_bond_length_angstrom": 1.457, "formation_energy_ev_per_atom": 0.068, "pressure_gpa": 8.685, "bulk_modulus_gpa": 92.392, "shear_modulus_gpa": 38.817, "hse06_gap_between_levels_at_gamma_ev": 1.415, "failures": ["It gave no response to a field. The electrons didn't reach self-consistency."], "structure_from_the_learned_potential": {"cubic_cell_side_angstrom": 9.86, "positions_angstrom": {"C": [[5.168, 7.504, 3.548], [7.67, 4.919, 5.9], [6.561, 2.597, 8.062], [3.376, 5.323, 5.903], [1.479, 0.348, 5.318], [8.467, 1.188, 8.533], [7.131, 8.802, 1.73], [2.771, 2.879, 6.71], [9.132, 7.291, 6.209], [5.342, 2.378, 7.515], [6.861, 3.868, 5.452], [4.663, 8.201, 9.679], [6.319, 3.365, 2.518], [7.774, 2.038, 7.589], [2.866, 0.563, 5.445], [9.108, 9.694, 6.696], [5.467, 1.443, 1.178], [7.308, 2.58, 5.268], [2.87, 9.483, 8.718], [7.37, 7.752, 2.757], [4.778, 3.388, 4.353], [9.147, 4.903, 5.692], [9.707, 8.578, 6.108], [7.78, 3.14, 2.41], [3.518, 4.242, 6.935], [9.536, 7.063, 1.424], [9.812, 4.443, 6.984], [9.387, 8.848, 8.97], [3.033, 8.141, 4.377], [3.832, 9.458, 0.075], [3.221, 6.555, 2.411], [8.868, 9.785, 8.069], [8.735, 7.115, 2.67], [7.086, 5.986, 6.552], [7.858, 7.113, 6.788], [4.772, 4.896, 6.254], [3.512, 1.668, 6.14], [3.3, 1.692, 2.556], [9.175, 1.041, 5.972], [0.634, 8.202, 1.227], [2.828, 4.804, 4.662], [4.602, 0.911, 0.072], [5.351, 2.923, 1.432], [5.735, 0.741, 5.567], [0.992, 4.593, 3.166], [2.039, 2.513, 7.998], [5.581, 2.44, 3.549], [9.787, 9.232, 0.369], [5.032, 9.449, 4.95], [4.604, 3.925, 0.615], [3.641, 7.247, 9.066], [1.634, 5.285, 4.185], [8.147, 1.987, 6.265], [0.478, 1.322, 5.298], [9.74, 6.268, 5.484], [0.345, 1.297, 1.964], [6.477, 1.641, 4.477], [6.209, 6.757, 2.798], [4.868, 1.594, 6.419], [4.754, 1.872, 2.413], [1.514, 3.42, 2.658], [5.775, 8.494, 4.304], [1.698, 7.78, 4.788], [7.231, 8.388, 4.13], [9.562, 0.696, 0.769], [5.455, 4.102, 5.27], [3.645, 9.312, 4.971], [2.896, 8.101, 8.062], [3.429, 3.694, 4.047], [8.802, 1.53, 9.812], [1.0, 8.839, 5.381], [9.45, 6.081, 0.508], [0.808, 5.641, 9.633], [5.658, 5.857, 7.032], [2.721, 2.94, 3.119], [8.154, 5.437, 0.147], [0.838, 2.692, 1.571], [3.803, 7.357, 3.508], [1.067, 6.489, 4.796], [5.82, 8.459, 8.749]], "H": [[9.395, 4.222, 4.886], [6.559, 2.989, 9.07], [1.673, 5.714, 0.424], [8.279, 3.359, 3.351], [9.313, 4.945, 7.8], [3.06, 6.299, 6.229], [0.087, 4.978, 2.737], [5.706, 5.559, 8.084], [1.029, 6.176, 8.71], [1.178, 0.684, 2.292], [5.896, 6.385, 1.826], [2.864, 1.487, 1.588], [7.351, 8.449, 0.732], [2.942, 6.94, 9.829], [0.996, 4.733, 6.99], [5.493, 8.697, 7.735], [5.066, 7.802, 0.741], [8.621, 6.11, 3.079], [1.521, 7.888, 0.685], [3.432, 8.16, 7.114], [6.102, 9.132, 1.789], [7.097, 0.968, 3.889], [0.952, 8.619, 2.18], [0.026, 3.308, 1.217], [3.567, 3.643, 0.422], [4.071, 6.336, 8.675], [1.541, 3.379, 8.409], [5.195, 6.838, 7.004], [3.41, 4.599, 7.953], [0.692, 4.596, 9.371], [3.676, 6.918, 1.504], [7.841, 9.275, 4.258], [8.211, 3.773, 1.655], [1.901, 7.727, 7.827], [5.069, 4.134, 9.513], [2.151, 6.667, 2.332], [3.232, 0.345, 7.998], [6.446, 7.576, 8.721], [6.464, 1.05, 1.249], [6.448, 9.279, 9.081], [9.615, 7.852, 8.627], [1.294, 1.742, 7.814], [5.192, 0.902, 9.031], [2.713, 2.142, 8.755], [7.414, 5.484, 0.938], [3.438, 5.496, 2.475], [8.554, 2.524, 0.265], [8.261, 4.41, 9.663], [6.114, 4.395, 2.762], [4.55, 2.785, 8.109], [1.993, 3.116, 5.991], [6.522, 5.902, 3.404], [9.364, 7.646, 3.382], [3.858, 1.679, 9.756], [3.267, 9.325, 1.003], [7.978, 2.107, 2.169], [0.658, 2.313, 4.908], [3.073, 0.832, 3.187], [9.72, 3.379, 7.132], [7.738, 5.986, 9.155], [1.87, 9.793, 9.001], [1.504, 2.576, 0.713], [6.554, 0.331, 6.164], [9.554, 1.36, 2.837], [7.584, 7.666, 4.848], [7.772, 9.656, 1.924], [7.422, 7.985, 7.234], [4.577, 4.869, 1.149]]}}, "structure_relaxed_by_dft": {"cubic_cell_side_angstrom": 9.86, "positions_angstrom": {"C": [[5.178, 7.535, 3.523], [7.655, 4.935, 5.862], [6.551, 2.52, 8.083], [3.357, 5.315, 5.937], [1.449, 0.359, 5.301], [8.488, 1.201, 8.54], [7.148, 8.795, 1.694], [2.742, 2.863, 6.739], [9.126, 7.294, 6.193], [5.319, 2.346, 7.517], [6.848, 3.889, 5.482], [4.674, 8.184, 9.71], [6.294, 3.422, 2.511], [7.78, 2.039, 7.601], [2.85, 0.566, 5.471], [9.052, 9.683, 6.672], [5.495, 1.456, 1.186], [7.337, 2.583, 5.246], [2.88, 9.478, 8.772], [7.382, 7.756, 2.737], [4.77, 3.364, 4.401], [9.14, 4.906, 5.673], [9.679, 8.574, 6.08], [7.77, 3.275, 2.409], [3.484, 4.232, 6.98], [9.556, 7.065, 1.39], [9.834, 4.394, 6.928], [9.418, 8.865, 8.956], [3.039, 8.156, 4.36], [3.845, 9.439, 0.128], [3.246, 6.525, 2.413], [8.876, 9.797, 8.064], [8.747, 7.121, 2.642], [7.058, 6.021, 6.538], [7.83, 7.116, 6.808], [4.747, 4.87, 6.323], [3.474, 1.64, 6.155], [3.311, 1.697, 2.557], [9.116, 1.004, 5.93], [0.67, 8.201, 1.206], [2.819, 4.793, 4.697], [4.61, 0.899, 0.101], [5.346, 2.935, 1.418], [5.72, 0.751, 5.576], [1.002, 4.607, 3.167], [2.018, 2.492, 8.034], [5.589, 2.47, 3.543], [9.816, 9.243, 0.362], [5.03, 9.474, 4.938], [4.603, 3.924, 0.569], [3.642, 7.237, 9.098], [1.644, 5.297, 4.193], [8.129, 1.985, 6.256], [0.432, 1.307, 5.25], [9.733, 6.281, 5.482], [0.324, 1.302, 1.992], [6.518, 1.671, 4.434], [6.221, 6.76, 2.798], [4.859, 1.583, 6.422], [4.766, 1.898, 2.409], [1.515, 3.426, 2.667], [5.785, 8.533, 4.268], [1.69, 7.79, 4.772], [7.246, 8.416, 4.101], [9.564, 0.698, 0.781], [5.431, 4.054, 5.355], [3.644, 9.311, 4.974], [2.891, 8.101, 8.101], [3.418, 3.671, 4.09], [8.802, 1.536, 9.831], [0.983, 8.848, 5.366], [9.475, 6.091, 0.464], [0.83, 5.639, 9.578], [5.651, 5.845, 7.076], [2.721, 2.935, 3.134], [8.172, 5.455, 0.094], [0.827, 2.691, 1.59], [3.81, 7.372, 3.492], [1.076, 6.507, 4.796], [5.82, 8.459, 8.769]], "H": [[9.374, 4.243, 4.84], [6.545, 2.83, 9.125], [1.706, 5.73, 0.357], [8.262, 3.534, 3.346], [9.31, 4.8, 7.788], [3.048, 6.298, 6.264], [0.099, 4.999, 2.732], [5.763, 5.513, 8.118], [1.038, 6.117, 8.618], [1.148, 0.686, 2.346], [5.904, 6.352, 1.836], [2.869, 1.498, 1.585], [7.372, 8.42, 0.7], [2.943, 6.948, 0.008], [1.005, 4.739, 6.961], [5.478, 8.692, 7.754], [5.088, 7.772, 0.768], [8.644, 6.114, 3.058], [1.553, 7.888, 0.651], [3.422, 8.164, 7.146], [6.12, 9.136, 1.747], [7.098, 0.947, 3.868], [1.004, 8.614, 2.161], [0.015, 3.307, 1.225], [3.561, 3.647, 0.38], [4.055, 6.312, 8.71], [1.492, 3.353, 8.428], [5.162, 6.814, 7.101], [3.342, 4.589, 7.996], [0.709, 4.577, 9.377], [3.731, 6.849, 1.502], [7.868, 9.303, 4.204], [8.176, 3.919, 1.644], [1.89, 7.729, 7.87], [5.084, 4.102, 9.463], [2.176, 6.653, 2.304], [3.25, 0.346, 8.061], [6.456, 7.581, 8.737], [6.498, 1.066, 1.252], [6.443, 9.29, 9.092], [9.667, 7.877, 8.595], [1.296, 1.693, 7.866], [5.186, 0.874, 9.048], [2.706, 2.153, 8.797], [7.404, 5.564, 0.859], [3.46, 5.466, 2.522], [8.539, 2.526, 0.297], [8.251, 4.408, 9.647], [6.029, 4.44, 2.756], [4.531, 2.734, 8.133], [1.963, 3.104, 6.019], [6.539, 5.929, 3.444], [9.386, 7.659, 3.344], [3.861, 1.663, 9.785], [3.291, 9.299, 1.065], [8.02, 2.244, 2.189], [0.591, 2.313, 4.881], [3.093, 0.818, 3.171], [9.804, 3.314, 6.992], [7.813, 5.989, 9.062], [1.882, 9.797, 9.06], [1.498, 2.557, 0.733], [6.569, 0.359, 6.15], [9.503, 1.371, 2.848], [7.591, 7.703, 4.839], [7.802, 9.645, 1.879], [7.429, 7.975, 7.308], [4.573, 4.887, 1.076]]}}, "run_times": ["melt and quenches on learned NEPs in LAMMPS, and an anneal on PET-MAD-S 1.6, 6 runs (147 to 148 atoms): 8,649 to 10,499 s each on 4 vCPUs (AMD EPYC).", "r²SCAN+rVV10 relaxation in VASP, 6 runs (147 to 148 atoms): 287 to 959 s each on 16 vCPUs (AMD EPYC, Intel Xeon).", "r²SCAN response to a field in VASP, 2 runs (148 atoms): 907 to 1,031 s each on 16 vCPUs (AMD EPYC).", "r²SCAN+rVV10 force constants in VASP, 2 runs (148 atoms): 446 to 688 s each on 16 vCPUs (AMD EPYC, Intel Xeon).", "r²SCAN+rVV10 elastic constants in VASP, 6 runs (147 to 148 atoms): 874 to 1,188 s each on 16 vCPUs (AMD EPYC, Intel Xeon).", "HSE06 levels in VASP, 4 runs (147 to 148 atoms): 65 to 433 s each on 16 vCPUs (AMD EPYC).", "r²SCAN optical spectrum in VASP, 4 runs (147 to 148 atoms): 304 to 501 s each on 16 vCPUs (AMD EPYC).", "r²SCAN response to a field in VASP, with no result, 2 runs: 53 to 3,083 s each on 16 vCPUs (AMD EPYC, Intel Xeon)."]}